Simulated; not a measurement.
{"formula": "Ac2RhSi3", "space_group": "Fmmm", "property": "plasma frequency and Fermi velocity", "method": {"name": "r²SCAN", "program": "The DFT code and BoltzTraP2 26.3.1", "known_error": "In our tests on 28 metals, its plasma frequencies missed the measured ones by 13% in the median and were mostly too high, most of all in the magnets Fe and FeSn, at 1.7 and 2.6 times the measured."}, "notes": ["BoltzTraP2 interpolated the bands from 2293 irreducible k-points. The sums over the Fermi surface are at 300 K, without spin–orbit coupling. The plasma frequency is Drude's, unscreened. All electrons are taken to have one mean free path λ, which isn't calculated. Correlations that make electrons heavier are left out."], "caution": "The crystal's structure or ground state is in some doubt; see the notes after the results.", "values": {"plasma_frequency_eV": 1.95, "rms_fermi_velocity_1e5_m_per_s": 3.55, "resistivity_times_mean_free_path_1e-16_ohm_m2": 50.0, "lowest_plasma_frequency_eV": 1.64, "highest_plasma_frequency_eV": 2.28, "resistivity_times_mean_free_path_along_best_axis_1e-16_ohm_m2": 39.6, "resistivity_times_mean_free_path_along_worst_axis_1e-16_ohm_m2": 68.2}, "structure": {"cell": {"a": 8.457, "b": 9.13, "c": 14.605}, "sites": [["Ac", "8f", 0.25, 0.25, 0.25], ["Ac", "8h", 0, 0.2468, 0], ["Rh", "8i", 0, 0, 0.1665], ["Si", "8i", 0, 0, 0.333], ["Si", "16n", 0.2496, 0, 0.4163]], "relaxed_in": "r²SCAN", "starting_structure": "a calculated one from the Alexandria database"}, "ground_state": {"method": "r²SCAN", "program": "dft", "energy_above_hull_meV_per_atom": 7, "magnetic_order": "none"}, "notes_on_the_results": {"notes": ["The plasma frequency is 2.28 eV along b, 1.88 along a and 1.64 along c, with a root mean square of 1.95. On their own k-mesh, these sums have 0.27 states per eV and atom at the Fermi level.", "The resistivity times λ is 39.6 × 10⁻¹⁶ Ω m² along b, 49.8 along a and 68.2 along c, with a harmonic mean of 50.0.", "The remaining notes are on the crystal's structure and ground state.", "The crystal lies 7 meV per atom above another structure of this formula, one built by analogy in space group P6/mmm."]}, "run_times": {"this_property": ["r²SCAN single point with band energies, 10 runs (12 atoms, 189 k-points): from 19 s (bands at 320 k-points) to 2.2 min (bands at 1,147 k-points) on 16 vCPUs, summing to 8.8 min.", "BoltzTraP2, band interpolation and Boltzmann transport, 5 runs (12 atoms, 6 bands): from 2 s (62 irreducible k-points) to 26 s (2,293 irreducible k-points) on 4 vCPUs (AMD EPYC), summing to 37 s.", "Together these used 2.4 vCPU-hours."]}}